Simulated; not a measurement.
{"formula": "Zn4SeS3", "space_group": "P-43m", "property": "Seebeck coefficient against doping and temperature", "of": {"carriers": "holes"}, "method": {"name": "Boltzmann equation at a constant relaxation time, on HSE06's bands with spin–orbit coupling, as our own script fitted them to its levels and r²SCAN's", "program": "The DFT code and BoltzTraP2 26.3.1"}, "notes": ["BoltzTraP2 interpolated the bands from 88 k-points that symmetry leaves distinct, and misses further points near the edges by about 1 meV.", "Each mass is that of one parabolic band with as many holes and the same conductivity or Seebeck coefficient.", "While one sign of carrier conducts, the coefficient depends on how the relaxation time changes with energy, and not on its length. The second set of values has scattering in proportion to the density of states, which in doped crystals missed measurements by more, nearly always falling short, and sometimes had the wrong sign.", "Doping only moves the Fermi level in the static crystal's bands, which is crude at 10²¹ per cm³. Phonon drag and polarons are left out, and whether the crystal can be so doped or so heated isn't calculated.", "The remaining notes are on the crystal's structure and ground state.", "The gap in r²SCAN is typically 20 to 30% too narrow, by our tests."], "caution": "Some of these results are doubtful; see the notes after them.", "values": {"net_doping_per_cm3": [1e+18, 1e+19, 1e+20, 1e+21], "seebeck_coefficient_microvolt_per_K": {"300 K": [527, 332, 158, 63], "600 K": [645, 448, 260, 114], "900 K": [716, 518, 324, 156]}, "seebeck_coefficient_with_scattering_by_density_of_states_microvolt_per_K": {"300 K": [458, 264, 99, 35], "600 K": [564, 368, 183, 67], "900 K": [633, 435, 244, 98]}, "conductivity_over_relaxation_time_1e18_per_ohm_m_s": {"300 K": [0.035, 0.35, 3.4, 31], "600 K": [0.033, 0.33, 3.2, 32], "900 K": [0.032, 0.32, 3.2, 31]}, "fermi_level_below_the_valence_band_top_eV": {"300 K": [-0.09, -0.03, 0.05, 0.22], "600 K": [-0.25, -0.13, 0.01, 0.21], "900 K": [-0.43, -0.25, -0.06, 0.18]}, "conductivity_mass_in_electron_masses": {"300 K": [0.8, 0.8, 0.84, 0.9], "600 K": [0.86, 0.86, 0.87, 0.89], "900 K": [0.88, 0.88, 0.88, 0.9]}, "seebeck_mass_in_electron_masses": {"300 K": [1.3, 1.3, 1.4, 2.1], "600 K": [1.6, 1.6, 1.7, 2.1], "900 K": [1.9, 1.9, 1.9, 2.1]}, "highest_power_factor_over_relaxation_time_1e10_W_per_m_K2_s": {"300 K": 12, "600 K": 41, "900 K": 76}, "doping_at_that_power_factor_per_cm3": {"300 K": 1e+21, "600 K": 1e+21, "900 K": 1e+21}, "seebeck_coefficient_at_that_power_factor_microvolt_per_K": {"300 K": 63, "600 K": 114, "900 K": 156}, "with_a_coefficient_of_at_least_100_microvolt_per_K": {"highest_power_factor_over_relaxation_time_1e10_W_per_m_K2_s": {"300 K": 9.9}, "doping_at_that_power_factor_per_cm3": {"300 K": 3e+20}, "seebeck_coefficient_at_that_power_factor_microvolt_per_K": {"300 K": 101}}, "gap_of_these_bands_eV": 2.97}, "structure": {"cell": {"a": 5.459}, "sites": [["Zn", "4e", 0.2563, 0.2563, 0.2563], ["Se", "1a", 0, 0, 0], ["S", "3c", 0, 0.5, 0.5]], "relaxed_in": "r²SCAN", "starting_structure": "an ordered model of a disordered alloy, made by putting other elements into a structure from the Materials Project or the Crystallography Open Database and relaxing it with the learned potential PET-OMat"}, "ground_state": {"method": "r²SCAN", "program": "dft", "energy_above_hull_meV_per_atom": 8, "magnetic_order": "none"}, "notes_on_the_results": {"notes": ["The bands are r²SCAN's, corrected by a fit to HSE06's own levels at 44 k-points. Near the edges the fit misses a point that is left out of it by about 1 meV, on average.", "The bands have a gap of 2.97 eV, against a gap of 2.35 eV in r²SCAN with spin–orbit coupling.", "Within 0.3 eV of their top, the valence bands have maxima at Γ (one valley, shared by 2 bands) and at Γ (one valley, 0.19 eV lower).", "The highest power factor is sought among the dopings of 10¹⁷ to 10²¹ per cm³ that give the coefficient the carriers' own sign, and leave the Fermi level within 0.5 eV of the gap. At 300, 600 and 900 K it is still rising at one of those limits. At 300 K its coefficient is under 100 μV/K in size, so the carriers' own conduction of heat would leave a poor thermoelectric."], "on_the_method": {"known_error": "In our only tests with gaps over 1 eV in r²SCAN, on three oxides and TiCoSb, whose gaps reach 2.2 eV, it fell short of all 14 measured coefficients, typically by a third."}}, "run_times": {"this_property": ["r²SCAN+SOC single point with band energies, 3 runs (8 atoms, 54 k-points): from 14 s (bands at 2 k-points) to 23 s (bands at 19 k-points) on 4 vCPUs (Intel Xeon), summing to 51 s.", "r²SCAN+SOC single point with band energies, 2 runs (8 atoms, 54 k-points): 12 s (bands at 53 k-points) and 14 s (bands at 44 k-points) on 16 vCPUs (AMD EPYC).", "Gaussian-process model of a hybrid's correction to the bands, 3 runs: 1 s each on 4 vCPUs (AMD EPYC), summing to 3 s.", "HSE06+SOC single point with band energies, 2 runs (8 atoms, 32 k-points, light settings): 1.7 min (bands at 17 k-points) and 2.7 min (bands at 21 k-points) on 16 vCPUs (AMD EPYC).", "BoltzTraP2, band interpolation and Boltzmann transport (8 atoms, 18 bands, 88 irreducible k-points): 9 s on 4 vCPUs (AMD EPYC).", "BoltzTraP2, band interpolation and search for valleys (8 atoms, 18 bands, 88 irreducible k-points): 7 s on 4 vCPUs (AMD EPYC).", "Together these used 83 vCPU-minutes."]}}